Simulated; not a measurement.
{"material": "amorphous Sn₆₉Zn₃₁ oxide", "family": "amorphous oxide semiconductors", "design": {"base": "Sn", "second": "Zn", "second_percent": 31, "third": null, "third_percent": 0, "fourth": null, "fourth_percent": 0}, "nominal_atomic_percent": {"O": 62.83, "Sn": 25.65, "Zn": 11.52}, "method": "One cell of this glass, which learned potentials quenched from the melt and DFT then relaxed. One cell's values scatter about the glass's. Springs kept the hot anions from pairing. So fast a quench leaves more disorder than a real glass has, and the composition may really crystallise or unmix. VASP then calculated the cells in r²SCAN+rVV10 at one k-point, without spin. A cell counts as relaxed if no force is over 0.15 eV/Å. A learned potential proposes how the ions follow a strain or a field, and directions in which it slides are pinned. That can leave one cell's modulus a fifth too high. The moduli are Voigt's averages, an upper bound. Neighbours are counted within 1.32 times the cation's usual distance to its three nearest anions, and their means are over the cations. The mean bond length averages each kind of bond's median. The formation energy is from the elements' crystals and molecules, whose runs had their own cutoff and k-meshes, with no correction. The electrons' responses are plain r²SCAN's. ε∞ is from our DFT code, by perturbation theory on a 3×3×3 mesh, with the cells as VASP had relaxed them. The ions' part of κ is VASP's, with Born charges from a finite field at one k-point. The spectrum is VASP's, of independent electrons on a 3×3×3 mesh, with the empty bands raised by HSE06's shift. Tauc's line is fitted where α is 30,000 to 200,000 per cm, and no gap is given where it ends well below the cells' lowest transitions. The index is at 633 nm, from our DFT code's ε∞, with that spectrum's dispersion.", "check_against_measurements": {"summary": "Against measurements on dense films and bulk glasses of oxides and oxynitrides, this method's mean error, and its root-mean-square error in a change, were: density 1% low and 5% (45 cases); Young's modulus 18% low and 21% (29 cases); index 1% high and 3% (34 cases); dielectric constant κ 3% low and 37% (76 cases); Tauc gap 13% low and 23% (31 cases, and 1 with no value). Over amorphous materials of all sorts, they were 1% high and 2% for 50 bond lengths, and 1% high and 13% for 53 coordination numbers. No formation energy or thermal conductivity was compared. Those cases had ε∞ from VASP's finite field at one k-point, so the index and κ with our DFT code's ε∞ haven't been compared with measurements.", "properties": {"density": {"bar": "met", "least_change_taken_as_resolved": "12%"}, "Young's modulus": {"bar": "missed, with an error in a change of 21% (23% among films), against a bar of 11% and 64% for predicting no change", "least_change_taken_as_resolved": "26%"}, "refractive index": {"bar": "missed, with an error in a change of 4.1% among films, against a bar of 3.5% and 19% for predicting no change", "least_change_taken_as_resolved": "7%"}, "dielectric constant κ": {"bar": "missed, with an error in a change of 37% (45% among films), against a bar of 15% and 90% for predicting no change", "least_change_taken_as_resolved": "57%"}, "mean bond length": {"bar": "missed, with an error in a change of 2.7% among films, against a bar of 2% and 22% for predicting no change", "least_change_taken_as_resolved": "4%"}, "mean coordination number": {"bar": "missed, with an error in a change of 13% (15% among films), against a bar of 10% and 69% for predicting no change", "least_change_taken_as_resolved": "17%"}}}, "atoms_in_the_cell": {"O": 64, "Sn": 26, "Zn": 12}, "density_g_per_cm3": 6.337, "youngs_modulus_gpa": 119.448, "mean_coordination": 5.5, "mean_bond_length_angstrom": 2.05, "formation_energy_ev_per_atom": -1.707, "static_dielectric_constant": 15.826, "refractive_index": 2.13, "tauc_gap_ev": 2.228, "bulk_modulus_gpa": 116.974, "shear_modulus_gpa": 44.912, "electronic_dielectric_constant": 4.286, "hse06_gap_between_levels_at_gamma_ev": 2.096, "failures": [], "structure_from_the_learned_potential": {"cubic_cell_side_angstrom": 10.871, "positions_angstrom": {"O": [[0.699, 6.598, 9.376], [8.848, 4.817, 4.04], [10.707, 8.409, 7.588], [5.994, 8.841, 8.541], [5.71, 5.275, 9.711], [8.748, 9.542, 9.479], [0.205, 9.04, 0.081], [6.057, 6.098, 6.903], [9.982, 5.939, 0.987], [2.868, 6.299, 3.883], [6.844, 1.637, 10.374], [4.307, 4.669, 1.741], [6.264, 0.604, 8.153], [3.896, 10.322, 6.813], [6.601, 1.794, 2.384], [2.678, 9.166, 3.29], [2.427, 9.457, 8.779], [1.877, 0.031, 5.153], [6.879, 0.862, 5.611], [3.181, 1.449, 8.885], [3.329, 5.04, 6.464], [8.636, 6.76, 6.386], [7.262, 6.881, 0.776], [5.339, 9.856, 2.422], [0.934, 1.972, 3.462], [8.245, 3.764, 6.676], [8.932, 1.036, 8.031], [8.987, 3.522, 10.2], [4.3, 2.669, 10.829], [5.949, 4.21, 4.815], [7.119, 4.292, 1.079], [2.799, 4.273, 8.878], [5.293, 3.249, 7.705], [0.634, 4.246, 5.405], [0.453, 5.227, 3.155], [0.519, 0.297, 8.114], [7.694, 9.737, 3.768], [2.18, 6.72, 1.318], [2.187, 7.964, 6.002], [9.096, 8.255, 2.149], [8.467, 6.015, 8.921], [2.395, 2.263, 6.282], [0.867, 6.014, 6.998], [5.275, 7.135, 2.569], [3.518, 1.43, 2.277], [7.7, 7.066, 3.911], [1.533, 3.672, 0.991], [5.372, 9.256, 5.058], [3.655, 7.126, 8.466], [7.479, 9.846, 0.896], [0.242, 3.297, 8.396], [3.018, 9.486, 0.511], [1.099, 1.339, 10.64], [7.865, 9.216, 6.808], [4.649, 1.278, 4.736], [5.044, 10.607, 10.273], [3.053, 3.742, 3.787], [4.657, 7.588, 0.214], [9.696, 1.808, 4.921], [10.603, 10.772, 2.374], [9.324, 0.921, 0.225], [9.631, 2.876, 2.139], [9.971, 9.964, 5.569], [10.483, 7.427, 4.375]], "Sn": [[4.196, 8.81, 9.603], [2.373, 2.882, 10.259], [5.538, 5.824, 0.751], [9.529, 6.394, 2.883], [1.658, 4.01, 7.154], [9.686, 10.077, 7.729], [9.516, 9.836, 0.918], [2.296, 0.535, 7.347], [8.046, 2.424, 0.947], [7.061, 10.516, 9.869], [6.938, 8.375, 2.316], [3.551, 8.075, 1.92], [6.208, 0.296, 3.724], [4.581, 5.238, 8.068], [2.83, 1.83, 4.156], [2.345, 4.952, 2.289], [10.841, 0.279, 4.267], [8.725, 8.415, 5.109], [1.201, 6.304, 5.014], [5.177, 1.939, 9.21], [3.339, 9.297, 5.104], [8.41, 5.384, 10.792], [6.022, 10.112, 6.756], [10.345, 3.462, 3.955], [7.468, 5.279, 5.577], [1.722, 7.643, 8.021]], "Zn": [[4.191, 0.06, 1.176], [0.586, 7.135, 0.28], [9.219, 3.937, 8.281], [5.631, 2.585, 5.897], [8.427, 1.839, 6.375], [0.264, 1.783, 1.478], [1.511, 10.304, 10.389], [4.904, 2.799, 1.886], [7.185, 7.28, 7.985], [10.311, 1.684, 9.378], [10.036, 6.631, 8.014], [4.226, 5.062, 4.709]]}}, "structure_relaxed_by_dft": {"cubic_cell_side_angstrom": 10.865, "positions_angstrom": {"O": [[0.691, 6.614, 9.413], [8.846, 4.802, 4.06], [10.725, 8.383, 7.558], [5.872, 8.744, 8.306], [5.704, 5.219, 9.73], [8.682, 9.428, 9.384], [0.205, 9.076, 0.087], [6.024, 6.043, 6.891], [10.001, 5.958, 0.997], [2.877, 6.258, 3.933], [6.81, 1.835, 10.346], [4.251, 4.661, 1.596], [6.3, 0.639, 8.126], [3.901, 10.333, 6.778], [6.547, 1.779, 2.372], [2.643, 9.106, 3.291], [2.439, 9.463, 8.744], [1.871, 0.009, 5.136], [6.887, 0.855, 5.587], [3.131, 1.4, 8.893], [3.306, 5.007, 6.492], [8.592, 6.763, 6.378], [7.284, 6.929, 0.732], [5.311, 9.823, 2.365], [0.938, 2.002, 3.497], [8.186, 3.734, 6.683], [8.864, 0.985, 8.114], [9.008, 3.545, 10.256], [4.246, 2.482, 0.026], [5.956, 4.18, 4.785], [7.152, 4.375, 1.16], [2.771, 4.23, 8.914], [5.228, 3.222, 7.716], [0.676, 4.235, 5.397], [0.455, 5.204, 3.15], [0.475, 0.302, 8.054], [7.689, 9.74, 3.726], [2.219, 6.781, 1.353], [2.219, 7.944, 6.023], [9.148, 8.251, 2.202], [8.45, 5.978, 8.897], [2.371, 2.242, 6.293], [0.857, 5.991, 7.03], [5.285, 7.118, 2.54], [3.486, 1.348, 2.323], [7.69, 7.049, 3.881], [1.538, 3.652, 1.044], [5.373, 9.298, 5.002], [3.624, 7.074, 8.53], [7.508, 9.829, 0.884], [0.155, 3.302, 8.35], [3.085, 9.562, 0.447], [1.026, 1.35, 10.639], [7.872, 9.242, 6.743], [4.653, 1.285, 4.752], [5.209, 10.609, 10.214], [3.17, 3.705, 3.717], [4.709, 7.633, 0.175], [9.728, 1.805, 5.009], [10.585, 10.851, 2.367], [9.123, 0.853, 0.123], [9.608, 2.81, 2.18], [9.987, 9.936, 5.539], [10.483, 7.391, 4.406]], "Sn": [[4.263, 8.845, 9.541], [2.367, 2.854, 10.297], [5.551, 5.854, 0.75], [9.544, 6.371, 2.901], [1.633, 3.986, 7.177], [9.67, 10.028, 7.7], [9.528, 9.829, 0.988], [2.279, 0.494, 7.334], [8.004, 2.491, 0.992], [7.32, 10.784, 9.887], [6.949, 8.373, 2.279], [3.618, 8.174, 1.872], [6.159, 0.264, 3.723], [4.565, 5.22, 8.091], [2.833, 1.827, 4.19], [2.362, 4.992, 2.305], [10.844, 0.294, 4.276], [8.712, 8.409, 5.072], [1.213, 6.299, 5.052], [5.125, 1.882, 9.198], [3.341, 9.274, 5.087], [8.43, 5.423, 10.796], [6.019, 10.111, 6.752], [10.334, 3.453, 3.997], [7.445, 5.264, 5.572], [1.731, 7.622, 8.042]], "Zn": [[4.291, 0.165, 1.071], [0.621, 7.174, 0.317], [9.118, 3.946, 8.314], [5.656, 2.578, 5.917], [8.399, 1.809, 6.424], [0.35, 1.88, 1.521], [1.53, 10.315, 10.375], [4.809, 2.814, 1.982], [7.169, 7.277, 7.939], [10.314, 1.695, 9.337], [10.028, 6.631, 8.038], [4.232, 5.033, 4.762]]}}, "run_times": ["r²SCAN response to a field in our DFT code, 4 runs (100 to 102 atoms): 31 to 37 s each on one H100."]}